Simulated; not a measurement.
{"formula": "Li3Y2USe6", "space_group": "C2/m", "property": "orbital make-up of the electronic states", "method": {"name": "r²SCAN, with Löwdin's projections of the states", "program": "our DFT code", "known_error": "In our tests on 61 crystals, our DFT code and VASP agreed within 0.05 eV on a centre and 1 point on a share nine times in ten, but another choice of orbitals often changes a share by 10 to 60% of itself, and typically moves a centre by 0.1 eV, or by 0.3 for an early metal's d and 0.7 for a metal's p."}, "notes": ["Our DFT code projects the states on free atoms' orbitals, made orthogonal by Löwdin's method, and our own script averages over energy, so counts and shares are approximate.", "A shell's centre is the mean energy of the middle 80% of its filled states, over all its element's atoms, and its marks are the means around their 10% and 90% points. Its count includes its share of the bonds, so a formally empty shell has one too.", "In reality the 5f states of U are much changed by spin–orbit coupling and by correlation, which are left out, so their figures are only a rough guide.", "The shares of the highest filled and the lowest empty state are means over any states that are degenerate with them. Those within 0.3 eV can differ, since a flatter band nearby can outweigh that state.", "The rest of the states lies in shells that aren't named, such as most elements' outer s, or in no orbital, as between the atoms. Most metals' empty p shells aren't projected on, so their neighbours' counts and shares take in part of that weight.", "The d shells of Y and U are wide enough to take in part of the neighbours' states, so their weight in the filled states can be too high.", "These states are calculated without spin–orbit coupling, which would split Se 4p, and could mix or swap the make-up of the band edges.", "The remaining notes are on the crystal's structure and ground state.", "A partly filled 5f shell has several states in r²SCAN, and a calculation can end in one that is up to 0.1 eV per atom above the lowest, with another gap and another ranking of the magnetic orders.", "The ground state's moments on uranium are the spins alone, without the orbital moments that spin–orbit coupling brings. The real moments on uranium, and their order, may be quite different, or they may vanish.", "r²SCAN puts the filled 5f levels of uranium too high and the empty ones too low, so the real gap may be much wider than r²SCAN's.", "The ground state's two gaps alone don't show whether spin–orbit coupling has inverted the bands.", "r²SCAN can choose the wrong magnetic order, or give one to a crystal that really has none."], "structure": {"cell": {"a": 7.113, "b": 12.325, "c": 6.929, "beta": 109.95}, "sites": [["Li", "2a", 0, 0, 0], ["Li", "4g", 0, 0.3299, 0], ["Y", "4h", 0, 0.1664, 0.5], ["U", "2d", 0, 0.5, 0.5], ["Se", "4i", 0.2438, 0, 0.7549], ["Se", "8j", 0.2454, 0.1705, 0.2466]], "relaxed_in": "r²SCAN", "starting_structure": "a calculated one from the Alexandria database"}, "values": {"filled_shells": {"Y 4d": {"electrons_per_atom": 1.8, "centre_eV": null, "lower_mark_eV": null, "upper_mark_eV": -2.7}, "U 6d": {"electrons_per_atom": 2.0, "centre_eV": null, "lower_mark_eV": null, "upper_mark_eV": -2.9}, "U 5f": {"electrons_per_atom": 3.2, "centre_eV": -0.2, "lower_mark_eV": -2.2, "upper_mark_eV": 0.0}, "Se 4p": {"electrons_per_atom": 4.8, "centre_eV": -3.53, "lower_mark_eV": -4.8, "upper_mark_eV": -2.4}}, "shares_within_0.3_eV_of_the_valence_band_top_percent": {"U 5f": 92, "Y 4d": 4, "Se 4p": 3, "the rest": 1}, "shares_within_0.3_eV_of_the_conduction_band_bottom_percent": {"Y 4d": 51, "U 6d": 27, "Se 4p": 10, "U 5f": 5, "the rest": 7}, "shares_of_the_highest_filled_state_percent": {"U 5f": 92, "Se 4p": 7, "Y 4d": 1}, "shares_of_the_lowest_empty_state_percent": {"Y 4d": 53, "U 6d": 31, "Se 4p": 8, "the rest": 7}, "other_spins_edge_below_the_valence_band_top_eV": 1.87, "other_spins_edge_above_the_conduction_band_bottom_eV": 0.19, "top_and_bottom_have_opposite_spins": false}, "ground_state": {"method": "r²SCAN", "program": "our DFT code", "energy_above_hull_meV_per_atom": 14, "magnetic_order": "ferromagnetic"}, "notes_on_the_results": {"notes": ["Part of Y 4d lies far down, among the s bands, which pull its lower mark down to −12.0 eV, and can pull its centre too, which comes out at −4.43 eV, so neither is given as a value.", "Part of U 6d lies far down, among the s bands, which pull its lower mark down to −13.6 eV, and can pull its centre too, which comes out at −5.10 eV, so neither is given as a value.", "Energies are from the valence-band top, and states are counted down to −12 eV, or −17 for Y 4d, U 6d and Se 4p. A shell may have gaps between its marks, so its centre is a mean and needn't be a level. Weight in a distant band can pull a mark far out, and the centre too."]}, "run_times": {"this_property": ["Our DFT code, r²SCAN single point with density of states (12 atoms, 5×5×5 k-mesh, 900-point k-mesh for the density of states, spin-polarised): 4.5 min on 16 vCPUs (Intel Xeon)."]}}